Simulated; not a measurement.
{"formula": "RhPdPtSb", "space_group": "P4/nmm", "property": "relaxed structure and formation energy", "method": {"name": "r²SCAN", "program": "our DFT code", "known_error": "On compounds other than oxides and halides in our tests, it missed measured formation enthalpies by 0.06 eV per atom and volumes by 1.6% on average. Its competing phases and elements may have used any of our builds. Put on one zero, their energies agreed within 0.13 meV per atom in nine of ten, but about one magnetic run in fifty ended in another state."}, "notes": ["A learned potential took the relaxation's first steps, and DFT finished it. No distortion of lower symmetry was looked for, except any that an order of spins or orbitals brings, so the crystal may be unstable against one.", "The values with spin–orbit coupling rest on a further run, with no atom moved. All the others leave it out. In our tests on six compounds, our DFT code and VASP differed by 0.01 eV per atom on average in the coupling's effect on the formation energy.", "The hull is built from a list of measured and predicted phases of these elements, in the same method. Most of those were relaxed by a learned potential and then loosely by DFT, which in a few left the potential's cell as it was.", "In our tests the cohesive energies of 22 transition metals missed by 0.4 eV per atom on average, and a compound carries its elements' errors in proportion.", "The states at the Fermi level are averaged over about 0.1 eV.", "Our list of phases has no other structure of this formula, so none was compared."], "values": {"formation_energy_eV_per_atom": -0.262, "energy_above_hull_meV_per_atom": 84, "cohesive_energy_eV_per_atom": 4.7, "band_gap_eV": 0.0, "states_at_fermi_level_per_eV_per_atom": 0.36, "unenhanced_sommerfeld_coefficient_mJ_per_K2_per_mol_of_atoms": 0.84, "density_g_per_cm3": 13.71, "volume_Å3_per_atom": 15.93, "magnetic_order": "none", "formation_energy_with_spin_orbit_eV_per_atom": -0.24, "band_gap_with_spin_orbit_eV": 0.0, "states_at_fermi_level_with_spin_orbit_per_eV_per_atom": 0.37, "dimensions_of_bonding": 3, "is_polar": false, "nearest_neighbours_Å": {"Rh–Sb": 2.7, "Pd–Pt": 2.77}, "neighbours": {"Rh": "4 Sb at 2.70 Å, 4 Pd at 2.79 Å and 4 Rh at 2.93 Å [cuboctahedron]", "Pd": "4 Pt at 2.77 Å, 4 Rh at 2.79 Å and 4 Sb at 2.94 Å [cuboctahedron]", "Pt": "4 Pd at 2.77 Å, 4 Sb at 2.87 Å and 4 Pt at 2.93 Å [cuboctahedron]", "Sb": "4 Rh at 2.70 Å, 4 Pt at 2.87 Å and 4 Pd at 2.94 Å [cuboctahedron]"}, "shortest_distances_of_other_pairs_Å": {"Rh–Pt": 3.7}, "lowest_mixture_of_other_formulas": [{"formula": "RhPdSb", "space_group": "P4/nmm", "share_of_atoms": 0.75, "formation_energy_eV_per_atom": -0.461, "structure_is_from": "OQMD"}, {"formula": "Pt", "share_of_atoms": 0.25}], "energy_above_that_mixture_meV_per_atom": 84}, "structure": {"origin_choice": 2, "cell": {"a": 4.15, "c": 7.401}, "sites": [["Rh", "2a", 0.75, 0.25, 0], ["Pd", "2c", 0.25, 0.25, 0.2525], ["Pt", "2b", 0.75, 0.25, 0.5], ["Sb", "2c", 0.25, 0.25, 0.7674]], "relaxed_in": "r²SCAN", "before_relaxation": {"source": "a calculated one from the Alexandria database", "space_group": "P4/nmm", "origin_choice": 2, "cell": {"a": 4.183, "c": 7.483}, "sites": [["Rh", "2a", 0.75, 0.25, 0], ["Pd", "2c", 0.25, 0.25, 0.2542], ["Pt", "2b", 0.75, 0.25, 0.5], ["Sb", "2c", 0.25, 0.25, 0.7691]]}}, "notes_on_the_results": {"notes": ["The formation energy is relative to fcc Rh, fcc Pd (ferromagnetic in r²SCAN, unlike the real metal; the moments lower that metal by about 10 meV per Pd atom), fcc Pt and rhombohedral Sb.", "No lower state came from starting with parallel or opposed spins."]}, "run_times": {"relaxation_and_ground_state": ["The learned potential PET-MAD, first guess at the structure, which DFT may not use (8 atoms): 12 s on 4 vCPUs (AMD EPYC).", "Our DFT code, r²SCAN single point, 10 runs: from 6 s (8 atoms, 288 k-points, light settings) to 34 s (16 atoms, 144 k-points, spin-polarised, light settings) on 4 vCPUs (AMD EPYC), summing to 2.6 min.", "Our DFT code, r²SCAN single point, 2 runs (16 atoms, spin-polarised, light settings): 12 s (147 k-points) and 19 s (144 k-points) on 16 vCPUs (AMD EPYC).", "Our DFT code, r²SCAN relaxation (8 atoms, 294 k-points, 5 steps): 20 s on 4 vCPUs (AMD EPYC).", "Our DFT code, r²SCAN single point with band energies (8 atoms, 384 k-points, bands at 160 k-points): 18 s on 4 vCPUs (AMD EPYC).", "Our DFT code, r²SCAN single point with density of states (8 atoms, 144 k-points, 1,152-point k-mesh for the density of states): 10 s on 4 vCPUs (AMD EPYC).", "Our DFT code, r²SCAN+SOC single point with density of states (8 atoms, 144 k-points, 1,152-point k-mesh for the density of states): 20 s on 16 vCPUs (AMD EPYC).", "Together these used 28 vCPU-minutes."]}}